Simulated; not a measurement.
{"film": "amorphous InGaZnO₄ of low density (5.24 g/cm³)", "defect": "none", "method": "Plane-wave PAW DFT in VASP 6.6.1, with the potentials In_d, Ga_d_GW, Zn, O and H, at 450 eV, in a periodic amorphous cell of about 72 metal atoms, made self-consistent at the one k-point (¼, ¼, ¼). Each run begins with a rough one in PBEsol, which in a charged cell gives a BRMIX warning, as it starts from neutral atoms. Every run is a single point at a structure that r²SCAN relaxed in our DFT code, in a cell that a learned potential had quenched. The O K edge is the absorption of X-rays by one O's 1s electron, in the dipole approximation, as the mean of three polarisations. The cell is made self-consistent, without spin, with a whole 1s electron or half of one taken from that O and from the cell, in the meta-GGA r²SCAN or LAK. With that density held, the empty levels are found at four special k-points. A line's energy is its level, plus the cost in total energy of the whole hole in the same functional, plus one constant for each method, which puts crystalline ZnO's highest peak at 537.6 eV, the median of seven published spectra, which span 1.1 eV. Lines are Gaussians, 1 eV wide at half height, and there are no vibrations or excitations of a second electron. Everything is for 528 to 548 eV. The edge is where the cross-section first reaches 0.25 Mb, the mean energy is weighted by it, and a peak is a maximum that stands out by 3% of the highest. An initial-state shift is the depth of r²SCAN's 1s level with no hole, less the mean in the perfect cell. The O were drawn at random. In, Ga and Zn count as bonded to O within 2.65, 2.35 and 2.5 Å, and to H within 2.45, 2.2 and 2.25, and H to O within 1.3.", "film's_making": "The film is modelled by 8 cubic, periodic and stoichiometric cells of 168 atoms, with no surface and no hydrogen of their own. A learned potential cooled each from a melt, at 10 K/ps from 1,900 to 700 K, in a swollen box that it then released, which left it less dense, with wider voids. r²SCAN relaxed the cells to zero pressure, though a cube keeps a shear stress of about 1 GPa, and aged them: it put a vacancy (neutral, and +2) or a proton at each O, or a hydride beside each metal atom, relaxed, undid that and relaxed again, and kept any form that was over 0.04 eV lower with no O–O or metal–metal bond. A wider search can still find lower ones. A sputtered or ALD film isn't made so, and its structure may differ.", "known_errors": "At three sites in r²SCAN with a whole hole, a 3×3×3 mesh in place of the four k-points changed the cross-section by 1% on average, and moved the edge and peaks by at most 0.1 eV, though a faint peak can come or go. No larger cell was tried, and no second code has repeated a spectrum.", "lab_check": "Six measured peaks of crystalline β-Ga₂O₃, In₂O₃ and Mg(OH)₂ were compared with our nearest ones. On the scale that we had fixed beforehand, from the highest peaks of ZnO and MgO, r²SCAN's with a whole hole were 1.0 eV off on average, or 30% of the peaks' spacing, which misses our bar of 15%. That matched different peaks of MgO, so after seeing the spectra we set the scale here on ZnO alone. On it the miss is 0.5 eV (15%) with a whole hole in either functional, which is no fresh test. Half a hole does as well on the oxides, but gives no separate first peak in the hydroxide. The heights weren't checked, and we found no measured spectrum of a film like these or of a defect.", "series": "O K edges: perfect cells of amorphous InGaZnO₄ of low density (5.24 g/cm³)", "cell": {"name": "cell 6", "atoms": "In24 Ga24 Zn24 O96", "side_Å": 13.49, "film's_density_g/cm³": 5.24}, "atoms": [{"O": "atom 102", "neighbours_(and_how_many_O_each_metal_has)": "Ga at 1.84 Å (4 O), In at 2.08 Å (5 O), In at 2.18 Å (5 O)", "initial-state_shift_in_r²SCAN_eV": 0.46, "cross-section_in_Mb_at_every_0.5_eV_from_528_eV": {"r²SCAN, whole hole": "0.00 0.00 0.00 0.00 0.00 0.01 0.08 0.17 0.26 0.47 0.77 1.04 1.03 0.86 0.77 0.86 1.05 1.09 0.99 0.85 0.72 0.64 0.54 0.43 0.35 0.34 0.34 0.33 0.31 0.30 0.28 0.25 0.24 0.24 0.28 0.35 0.43 0.47 0.45 0.43 0.43"}, "peaks_in_eV_(and_Mb)": {"r²SCAN, whole hole": "533.7 (1.08), 536.3 (1.10), 546.5 (0.47)", "r²SCAN, half a hole": "533.8 (0.93), 536.8 (1.25)", "LAK, whole hole": "533.6 (1.05), 536.0 (1.01), 546.4 (0.46)"}, "edge_eV": {"r²SCAN, whole hole": 531.98, "r²SCAN, half a hole": 531.91, "LAK, whole hole": 532.01}, "mean_energy_eV": {"r²SCAN, whole hole": 538.27, "r²SCAN, half a hole": 538.52, "LAK, whole hole": 538.26}}, {"O": "atom 154", "neighbours_(and_how_many_O_each_metal_has)": "Ga at 1.83 Å (4 O), Ga at 1.85 Å (4 O), Zn at 1.94 Å (4 O)", "initial-state_shift_in_r²SCAN_eV": -0.07, "cross-section_in_Mb_at_every_0.5_eV_from_528_eV": {"r²SCAN, whole hole": "0.00 0.00 0.00 0.00 0.00 0.00 0.01 0.03 0.07 0.16 0.31 0.53 0.82 0.95 0.94 0.97 1.10 1.23 1.17 1.03 0.93 0.83 0.67 0.55 0.53 0.50 0.44 0.41 0.41 0.40 0.39 0.38 0.35 0.34 0.34 0.34 0.31 0.30 0.30 0.30 0.30"}, "peaks_in_eV_(and_Mb)": {"r²SCAN, whole hole": "536.6 (1.23)", "r²SCAN, half a hole": "536.9 (1.38)", "LAK, whole hole": "536.5 (1.27)"}, "edge_eV": {"r²SCAN, whole hole": 532.84, "r²SCAN, half a hole": 533.08, "LAK, whole hole": 532.64}, "mean_energy_eV": {"r²SCAN, whole hole": 538.7, "r²SCAN, half a hole": 539.24, "LAK, whole hole": 538.62}}, {"O": "atom 139", "neighbours_(and_how_many_O_each_metal_has)": "Zn at 1.99 Å (4 O), Zn at 2.08 Å (4 O), In at 2.10 Å (5 O), In at 2.19 Å (6 O)", "initial-state_shift_in_r²SCAN_eV": 0.14, "cross-section_in_Mb_at_every_0.5_eV_from_528_eV": {"r²SCAN, whole hole": "0.00 0.00 0.00 0.00 0.00 0.00 0.03 0.09 0.24 0.49 0.81 1.04 1.15 1.19 1.03 0.78 0.67 0.62 0.59 0.61 0.65 0.68 0.69 0.64 0.61 0.57 0.50 0.46 0.45 0.43 0.39 0.36 0.33 0.32 0.30 0.29 0.32 0.34 0.34 0.33 0.33"}, "peaks_in_eV_(and_Mb)": {"r²SCAN, whole hole": "534.4 (1.20), 538.8 (0.69)", "r²SCAN, half a hole": "534.4 (1.27), 538.5 (0.84)", "LAK, whole hole": "534.3 (1.15), 538.9 (0.67)"}, "edge_eV": {"r²SCAN, whole hole": 532.03, "r²SCAN, half a hole": 531.93, "LAK, whole hole": 531.96}, "mean_energy_eV": {"r²SCAN, whole hole": 538.35, "r²SCAN, half a hole": 538.58, "LAK, whole hole": 538.31}}, {"O": "atom 89", "neighbours_(and_how_many_O_each_metal_has)": "Ga at 1.81 Å (4 O), Zn at 1.87 Å (3 O), Zn at 1.98 Å (4 O)", "initial-state_shift_in_r²SCAN_eV": 0.05, "cross-section_in_Mb_at_every_0.5_eV_from_528_eV": {"r²SCAN, whole hole": "0.00 0.00 0.00 0.00 0.00 0.00 0.03 0.10 0.22 0.39 0.54 0.78 1.04 1.09 1.02 1.00 1.11 1.05 0.80 0.65 0.61 0.59 0.59 0.59 0.53 0.46 0.40 0.34 0.33 0.35 0.32 0.31 0.32 0.32 0.33 0.35 0.36 0.37 0.41 0.45 0.45"}, "peaks_in_eV_(and_Mb)": {"r²SCAN, whole hole": "534.3 (1.09), 536.1 (1.12)", "r²SCAN, half a hole": "536.2 (1.41)", "LAK, whole hole": "534.1 (1.06), 536.0 (1.06), 539.2 (0.58)"}, "edge_eV": {"r²SCAN, whole hole": 532.08, "r²SCAN, half a hole": 532.28, "LAK, whole hole": 531.93}, "mean_energy_eV": {"r²SCAN, whole hole": 538.48, "r²SCAN, half a hole": 538.9, "LAK, whole hole": 538.37}}, {"O": "atom 123", "neighbours_(and_how_many_O_each_metal_has)": "Zn at 1.95 Å (4 O), Zn at 1.98 Å (4 O), In at 2.09 Å (5 O), In at 2.24 Å (6 O)", "initial-state_shift_in_r²SCAN_eV": -0.07, "cross-section_in_Mb_at_every_0.5_eV_from_528_eV": {"r²SCAN, whole hole": "0.00 0.00 0.00 0.00 0.00 0.02 0.05 0.14 0.29 0.45 0.54 0.59 0.77 1.02 1.06 1.00 0.91 0.84 0.86 0.81 0.83 0.82 0.64 0.52 0.46 0.44 0.44 0.44 0.41 0.37 0.38 0.38 0.35 0.32 0.33 0.34 0.34 0.35 0.36 0.37 0.37"}, "peaks_in_eV_(and_Mb)": {"r²SCAN, whole hole": "534.8 (1.07), 538.2 (0.85)", "r²SCAN, half a hole": "535.1 (1.06), 536.7 (1.05), 538.1 (1.14)", "LAK, whole hole": "534.7 (1.07), 538.2 (0.81)"}, "edge_eV": {"r²SCAN, whole hole": 531.87, "r²SCAN, half a hole": 531.68, "LAK, whole hole": 531.85}, "mean_energy_eV": {"r²SCAN, whole hole": 538.54, "r²SCAN, half a hole": 538.79, "LAK, whole hole": 538.5}}, {"O": "atom 161", "neighbours_(and_how_many_O_each_metal_has)": "Ga at 1.91 Å (4 O), Zn at 2.08 Å (5 O), In at 2.16 Å (6 O), In at 2.16 Å (5 O)", "initial-state_shift_in_r²SCAN_eV": 0.17, "cross-section_in_Mb_at_every_0.5_eV_from_528_eV": {"r²SCAN, whole hole": "0.00 0.00 0.00 0.00 0.00 0.01 0.04 0.10 0.23 0.48 0.75 0.87 0.79 0.69 0.71 0.74 0.80 0.83 0.79 0.74 0.76 0.84 0.78 0.70 0.68 0.67 0.66 0.65 0.64 0.56 0.48 0.44 0.40 0.34 0.33 0.35 0.35 0.32 0.26 0.23 0.24"}, "peaks_in_eV_(and_Mb)": {"r²SCAN, whole hole": "533.5 (0.87), 536.4 (0.83), 538.5 (0.84), 545.8 (0.35)", "r²SCAN, half a hole": "533.6 (0.85), 538.4 (0.99), 541.6 (0.90), 545.5 (0.46)", "LAK, whole hole": "533.5 (0.81), 535.7 (0.83), 538.4 (0.79), 545.7 (0.36)"}, "edge_eV": {"r²SCAN, whole hole": 532.05, "r²SCAN, half a hole": 531.91, "LAK, whole hole": 532.02}, "mean_energy_eV": {"r²SCAN, whole hole": 538.74, "r²SCAN, half a hole": 539.07, "LAK, whole hole": 538.76}}, {"O": "atom 117", "neighbours_(and_how_many_O_each_metal_has)": "Ga at 1.90 Å (4 O), Ga at 1.95 Å (4 O), Zn at 2.11 Å (4 O), In at 2.27 Å (6 O)", "initial-state_shift_in_r²SCAN_eV": 0.87, "cross-section_in_Mb_at_every_0.5_eV_from_528_eV": {"r²SCAN, whole hole": "0.00 0.00 0.00 0.00 0.00 0.00 0.00 0.01 0.03 0.11 0.33 0.69 1.05 1.15 1.08 1.14 1.30 1.42 1.31 1.00 0.73 0.56 0.50 0.50 0.48 0.46 0.43 0.40 0.41 0.38 0.31 0.28 0.27 0.27 0.27 0.29 0.29 0.29 0.29 0.28 0.28"}, "peaks_in_eV_(and_Mb)": {"r²SCAN, whole hole": "534.4 (1.16), 536.5 (1.42)", "r²SCAN, half a hole": "536.8 (1.83)", "LAK, whole hole": "536.3 (1.38)"}, "edge_eV": {"r²SCAN, whole hole": 532.85, "r²SCAN, half a hole": 532.82, "LAK, whole hole": 532.79}, "mean_energy_eV": {"r²SCAN, whole hole": 538.29, "r²SCAN, half a hole": 538.7, "LAK, whole hole": 538.27}}, {"O": "atom 127", "neighbours_(and_how_many_O_each_metal_has)": "Ga at 1.85 Å (4 O), Zn at 1.95 Å (4 O), In at 2.01 Å (5 O)", "initial-state_shift_in_r²SCAN_eV": -0.61, "cross-section_in_Mb_at_every_0.5_eV_from_528_eV": {"r²SCAN, whole hole": "0.00 0.00 0.00 0.00 0.00 0.03 0.10 0.21 0.28 0.36 0.49 0.64 0.84 0.96 0.94 0.81 0.75 0.88 1.10 1.02 0.73 0.61 0.55 0.51 0.51 0.46 0.38 0.35 0.36 0.40 0.44 0.43 0.39 0.38 0.38 0.36 0.34 0.33 0.34 0.36 0.36"}, "peaks_in_eV_(and_Mb)": {"r²SCAN, whole hole": "534.6 (0.97), 537.1 (1.12), 543.1 (0.44)", "r²SCAN, half a hole": "534.9 (0.91), 537.2 (1.30), 542.9 (0.53)", "LAK, whole hole": "534.4 (1.05), 537.0 (1.01), 543.1 (0.42)"}, "edge_eV": {"r²SCAN, whole hole": 531.74, "r²SCAN, half a hole": 531.77, "LAK, whole hole": 531.78}, "mean_energy_eV": {"r²SCAN, whole hole": 538.58, "r²SCAN, half a hole": 538.94, "LAK, whole hole": 538.5}}], "mean_spectrum_of_those_atoms": {"cross-section_in_Mb_at_every_0.5_eV_from_528_eV": {"r²SCAN, whole hole": "0.00 0.00 0.00 0.00 0.00 0.01 0.04 0.10 0.20 0.37 0.57 0.78 0.94 0.99 0.94 0.91 0.96 0.99 0.95 0.84 0.75 0.70 0.62 0.56 0.52 0.49 0.45 0.42 0.42 0.40 0.38 0.35 0.33 0.32 0.32 0.33 0.34 0.35 0.34 0.34 0.35", "r²SCAN, half a hole": "0.00 0.00 0.00 0.00 0.01 0.02 0.06 0.13 0.22 0.34 0.50 0.66 0.82 0.89 0.89 0.91 1.02 1.15 1.17 1.08 1.02 0.93 0.84 0.77 0.72 0.66 0.59 0.57 0.55 0.51 0.47 0.43 0.40 0.39 0.39 0.39 0.39 0.39 0.39 0.39 0.39", "LAK, whole hole": "0.00 0.00 0.00 0.00 0.00 0.01 0.05 0.11 0.22 0.38 0.59 0.79 0.93 0.97 0.92 0.91 0.95 0.95 0.89 0.77 0.70 0.65 0.58 0.53 0.50 0.47 0.44 0.41 0.41 0.39 0.37 0.35 0.32 0.31 0.31 0.33 0.34 0.34 0.34 0.33 0.34"}, "peaks_in_eV_(and_Mb)": {"r²SCAN, whole hole": "534.4 (0.99), 536.5 (0.99)", "r²SCAN, half a hole": "536.8 (1.18)", "LAK, whole hole": "534.4 (0.97), 536.2 (0.96)"}, "edge_eV": {"r²SCAN, whole hole": 532.16, "r²SCAN, half a hole": 532.13, "LAK, whole hole": 532.11}, "mean_energy_eV": {"r²SCAN, whole hole": 538.5, "r²SCAN, half a hole": 538.84, "LAK, whole hole": 538.45}}, "run_times": ["r²SCAN ground state, with core levels and field gradients, in VASP (168 atoms): 827 s on 16 vCPUs (AMD EPYC).", "r²SCAN single point with a core hole, and its absorption at that density, in VASP, 8 runs (168 atoms): 2,591 to 4,534 s each on 16 vCPUs (AMD EPYC, Intel Xeon).", "r²SCAN single point with half a core hole, and its absorption at that density, in VASP, 8 runs (168 atoms): 2,472 to 3,695 s each on 16 vCPUs (AMD EPYC, Intel Xeon).", "LAK single point with a core hole, and its absorption at that density, in VASP, 8 runs (168 atoms): 2,193 to 3,445 s each on 16 vCPUs (AMD EPYC, Intel Xeon).", "LAK ground state, with core levels and field gradients, in VASP (168 atoms): 783 s on 16 vCPUs (AMD EPYC)."]}